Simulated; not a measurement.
{"formula": "La2Ni9Sb", "space_group": "Cmmm", "property": "magnetocrystalline anisotropy and orbital moments", "method": {"name": "r²SCAN with spin–orbit coupling, in the projected form, by second variation, summed by tetrahedra, without the spins' canting", "program": "dft", "known_error": "On 20 ferromagnetic metals in our tests, given their measured structures and orders, it had the measured easy direction for 16 and the anisotropy constant within a factor of two for 10, but another order can reverse its sign. r²SCAN has no unique form for spins that can tilt. On 60 random magnets with small cells, in the DFT code but with smearing, older PAW data and coarser k-meshes, the spin–orbit part in its multicollinear form, which we trust less, differed from the projected form's by a median of 21%, and had the other sign for 6."}, "notes": ["The anisotropy is for 0 K, and includes the dipolar energy. We haven't tested the orbital moments against measurements.", "An element's sites are numbered as they come in the structure."], "caution": "The crystal's structure or ground state is in some doubt; see the notes after the results.", "values": {"anisotropy_constant_MJ_per_m3": 0.19, "anisotropy_energy_meV_per_magnetic_atom": 0.069, "easy_axis": "b", "hard_axis": "a", "direction_is_clear_of_the_k_point_error": true, "spin_magnetisation_T": 0.08, "orbital_moments_μB": {"spins along b": {"La": -0.004, "Ni1": 0.031, "Ni2": 0.019, "Ni3": 0.008, "Ni4": 0.013}, "spins along c": {"La": -0.002, "Ni1": 0.023, "Ni2": 0.02, "Ni3": 0.007, "Ni4": 0.005}}}, "structure": {"cell": {"a": 5.05, "b": 8.715, "c": 8.091}, "sites": [["La", "4k", 0, 0, 0.2308], ["Ni", "2b", 0.5, 0, 0], ["Ni", "4e", 0.25, 0.25, 0], ["Ni", "4f", 0.25, 0.25, 0.5], ["Ni", "8n", 0, 0.3242, 0.2418], ["Sb", "2c", 0.5, 0, 0.5]], "relaxed_in": "r²SCAN", "starting_structure": "a calculated one, made by putting other elements into a structure from the Materials Project or the Crystallography Open Database and relaxing it with the learned potential PET-OMat"}, "ground_state": {"method": "r²SCAN", "program": "dft", "energy_above_hull_meV_per_atom": 70, "magnetic_order": "ferromagnetic", "kind_of_order_is_decided_in_this_method": false}, "notes_on_the_results": {"notes": ["Spin–orbit coupling is added to the collinear state by second variation. In r²SCAN the spin moments within atomic spheres are La −0.04, Ni1 0.33, Ni2 0.29, Ni3 0.12, Ni4 0.15 μB.", "The easiest direction is b. Spins along c cost 0.069 meV per magnetic atom more, and along a, the hardest, 0.125. The barrier between the first two is K = 0.186 MJ/m³, to within about 0.020 from the k-points and how they are summed.", "In meV per magnetic atom, the energy along c less that along b is made of +0.065 from spin–orbit coupling in second variation with smearing, +0.004 from removing the smearing and +0.000 from the dipolar fields between the atoms (without a sample's shape). Half the change in each element's spin–orbit energy is La +0.002, Ni +0.058, Sb +0.003. That splits what two elements cause together equally between them, and would add up to the first part if second order were exact.", "Orbital moments are means over a site's atoms, projected on orthogonalised (Löwdin) atomic orbitals, in second variation, and positive where parallel to the atom's spin.", "The anisotropy field 2|K|/M would be 5.5 T and the hardness 5.71, but no field, magnetic hardness or energy product is given as a value where μ₀M is under 0.2 T.", "The dipolar part is summed over the spin density of the run without spin–orbit coupling. It leaves out each atom's field on itself, taking an atom to be all the points that lie nearest to it.", "In its projected form, r²SCAN sees the spin density only along the direction that is being tested, so a tilt of the spins away from that direction has no exchange field. Symmetry lets the spins cant when they lie along some of these directions. The projected form leaves out the energy of that canting, which can exceed the whole anisotropy, and reverse its sign.", "The finest k-mesh has 2,048 points. The directions' energies are summed on it by tetrahedra, which have no smearing but converge more slowly with the k-mesh. The density, the spin and orbital moments and the elements' shares have a Gaussian smearing of 0.1 eV. The PAW data and the cutoff, of 528 eV, are the defaults of the DFT code.", "The remaining notes are on the crystal's structure and ground state.", "The magnetic order is undecided, since the lowest states are too close to rank with confidence. DFT often gives a metal weak moments that the real one lacks, so this one's may not be real."]}, "run_times": {"this_property": ["r²SCAN single point (12 atoms, 256 k-points, spin-polarised): 53 s on 8 vCPUs (Intel Xeon).", "NumPy and SciPy, dipolar sum over the spin density: 7 s on 8 vCPUs (Intel Xeon).", "r²SCAN single point with force-theorem magnetic anisotropy, continued from the converged state (12 atoms, 256 k-points, 2,048-point k-mesh for the non-self-consistent bands, spin-polarised): 8.3 min on 8 vCPUs (Intel Xeon).", "Together these used 74 vCPU-minutes."]}}